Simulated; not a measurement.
{"formula": "C11H10Cl2N4OZn", "space_group": "Fdd2", "property": "relaxed structure and formation energy", "method": {"name": "r²SCAN+rVV10", "program": "dft", "known_error": "On molecular and organic crystals with hydrogen in our tests, none with a Hubbard U, it put 14 formation energies 0.1 eV per atom below their measured enthalpies, and made volumes 5% too small, on average. Its competing phases and elements may have used one too. Put on one zero, their energies agreed within 0.13 meV per atom in nine of ten, but about one magnetic run in fifty ended in another state."}, "notes": ["The hull is built from a list of measured and predicted phases of these elements, in the same method. Most of those were relaxed by a learned potential and then loosely by DFT, which in a few left the potential's cell as it was.", "The formation energy leaves out zero-point energy, which matters with so much hydrogen, and in our tests those of compounds rich in N–H bonds lay 0.06 to 0.19 eV per atom below their measured enthalpies.", "An organic compound can lie far above the hull and still keep, since its bonds change only over high barriers.", "The groups are judged by their atoms' distances, and leave out bonds to metals.", "A label such as C1 counts that element's sites, in the structure's order.", "The formation energy is relative to hcp Zn, graphite, O₂ molecules, N₂ molecules, H₂ molecules and Cl₂ molecules.", "Our list of phases has no other structure of this formula, so none was compared.", "The gap in r²SCAN+rVV10 is typically 20 to 30% too narrow, by our tests."], "values": {"formation_energy_eV_per_atom": -0.26, "energy_above_hull_meV_per_atom": 191, "cohesive_energy_eV_per_atom": 4.9, "band_gap_eV": 3.59, "gap_is_direct": true, "least_direct_gap_eV": 3.59, "density_g_per_cm3": 1.68, "volume_Å3_per_atom": 11.92, "magnetic_order": "none", "covalent_groups_of_non_metals_per_formula_unit": {"C11H10N4O": 1}, "dimensions_of_bonding": 1, "is_polar": true, "nearest_neighbours_Å": {"N–H": 1.02, "C–H": 1.08, "C–O": 1.22, "C–N": 1.34, "C–C": 1.38, "Zn–N": 2.03, "Zn–Cl": 2.22}, "neighbours": {"Zn": "2 N at 2.03 Å and 2 Cl at 2.22 Å [ZnN₂Cl₂ tetrahedron, angles 98 to 118°]", "C1": "1 O at 1.22 Å and 2 N at 1.37 Å", "C2 and C6": "1 H at 1.08 Å and 2 C at 1.38 to 1.39 Å (C–C–C 119°)", "C3": "2 C at 1.39 Å and 1 N at 1.40 Å", "C4 and C5": "1 H at 1.08 Å, 1 N at 1.34 Å and 1 C at 1.38 to 1.39 Å (N–C–C 121 to 122°)", "O": "1 C at 1.22 Å", "N1": "1 H at 1.02 Å and 2 C at 1.37 and 1.40 Å (C–N–C 120°)", "N2": "2 C at 1.34 Å (120° apart) and 1 Zn at 2.03 Å", "H1, H2, H3 and H5": "1 C at 1.08 Å", "H4": "1 N at 1.02 Å, facing 1 Cl at 2.29 Å (N–H···Cl 160°)", "Cl": "1 Zn at 2.22 Å"}, "lowest_mixture_of_other_formulas": [{"formula": "Zn(NH3)2Cl2", "space_group": "Ima2", "share_of_atoms": 0.379, "formation_energy_eV_per_atom": -0.771, "structure_is_by_analogy": true}, {"formula": "C", "share_of_atoms": 0.345}, {"formula": "NH4CH2O2N", "space_group": "Ibam", "share_of_atoms": 0.19, "formation_energy_eV_per_atom": -0.731, "structure_is_from": "the Materials Project"}, {"formula": "C3H6N6", "space_group": "P2_1/c", "share_of_atoms": 0.086, "formation_energy_eV_per_atom": -0.23}], "energy_above_that_mixture_meV_per_atom": 191}, "structure": {"cell": {"a": 9.725, "b": 17.949, "c": 15.838}, "sites": [["Zn", "8a", 0, 0, 0.0029], ["C", "8a", 0, 0, 0.3195], ["C", "16b", 0.0165, 0.3806, 0.0334], ["C", "16b", 0.0312, 0.1881, 0.5616], ["C", "16b", 0.0355, 0.2781, 0.1293], ["C", "16b", 0.0656, 0.1284, 0.8937], ["C", "16b", 0.1254, 0.4142, 0.0753], ["O", "8a", 0, 0, 0.3967], ["N", "16b", 0.1073, 0.4727, 0.7723], ["N", "16b", 0.1097, 0.0611, 0.9192], ["H", "16b", 0.0186, 0.3475, 0.4294], ["H", "16b", 0.0046, 0.2236, 0.1518], ["H", "16b", 0.0311, 0.0919, 0.48], ["H", "16b", 0.0897, 0.4577, 0.7112], ["H", "16b", 0.0866, 0.2182, 0.8058], ["Cl", "16b", 0.1165, 0.172, 0.3247]], "relaxed_in": "r²SCAN+rVV10", "before_relaxation": {"source": "a measured one from the Crystallography Open Database", "space_group": "Fdd2", "cell": {"a": 9.867, "b": 18.371, "c": 15.866}, "sites": [["Zn", "8a", 0, 0, 0], ["C", "8a", 0, 0, 0.3202], ["C", "16b", 0.0093, 0.3789, 0.0342], ["C", "16b", 0.0344, 0.1882, 0.5617], ["C", "16b", 0.0347, 0.2777, 0.126], ["C", "16b", 0.0708, 0.1257, 0.8904], ["C", "16b", 0.1172, 0.4118, 0.0763], ["O", "8a", 0, 0, 0.3959], ["N", "16b", 0.1044, 0.4727, 0.7721], ["N", "16b", 0.1106, 0.0596, 0.9164], ["H", "16b", 0.0021, 0.3522, 0.4174], ["H", "16b", 0.0084, 0.2311, 0.142], ["H", "16b", 0.0322, 0.0982, 0.4887], ["H", "16b", 0.102, 0.4767, 0.7181], ["H", "16b", 0.1034, 0.2079, 0.8106], ["Cl", "16b", 0.1183, 0.1742, 0.3219]]}}, "measured": ["Measured at 100 K: a = 9.867 Å, b = 18.371 Å and c = 15.866 Å (Kumar et al., CrystEngComm, 2006; COD 7203638). The relaxed volume is 3.9% smaller. In the measured cell, the relaxed fractional coordinates put every atom but H within 0.10 Å of its measured place, and every H within 0.40 Å. A measured place of H is often rough, above all where it was found with X-rays, which hardly see H and put it too near the atom that it is bonded to."], "notes_on_the_results": {"notes": ["DFT reaches this structure both by itself and after a learned potential has taken the relaxation's first steps. No distortion of lower symmetry was looked for, except any that an order of spins or orbitals brings, so the crystal may be unstable against one.", "The strongest bonds, judged by their lengths, form chains, and the shortest contact between those is O–H at 2.13 Å. Between atoms other than H it is C–O at 3.05 Å.", "No moments survive from a start with parallel spins.", "The band gap is direct, at a point near k = (0, 0.6, 0). The valence bands are as high at the zone-boundary point k = (0, 1, 1), to within 0.01 eV. The conduction bands are as low at Γ, to within 0.01 eV. Here k is in the reciprocal axes of the conventional cell."]}, "run_times": {"relaxation_and_ground_state": ["The learned potential PET-MAD, first guess at the structure, which DFT may not use (58 atoms): 22 s on 4 vCPUs (AMD EPYC).", "r²SCAN+rVV10 single point, 2 runs (58 atoms, 16 k-points, spin-polarised): 20 to 22 s each on 16 vCPUs (AMD EPYC).", "r²SCAN+rVV10 relaxation, 3 runs (58 atoms): from 27 s (16 k-points, 9 steps) to 39 s (16 k-points, 11 steps) on 16 vCPUs (AMD EPYC), summing to 97 s.", "r²SCAN+rVV10 single point with band energies, 5 runs (58 atoms, 16 k-points): from 18 s (bands at 13 k-points) to 42 s (bands at 49 k-points) on 16 vCPUs (AMD EPYC), summing to 2.1 min.", "Together these used 72 vCPU-minutes."]}}